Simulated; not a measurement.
{"formula": "Ba2CdTeO6", "space_group": "R-3", "property": "band gap", "method": {"name": "HSE06, without phonons or spin–orbit coupling, but for the values that name the coupling", "program": "dft", "known_error": "In our tests on 31 oxides and halides of Zn, Cd, Ga, In, Ge, Sn or Sb, HSE06's gap was nearly always narrower than the measured one, by 0.55 eV on average."}, "notes": ["The change that spin–orbit coupling makes to the gap is from HSE06 made self-consistent with it."], "values": {"band_gap_eV": 2.92, "gap_type": "direct", "valence_top_at": "Γ", "conduction_bottom_at": "Γ", "least_direct_gap_eV": 2.92, "band_gap_with_spin_orbit_eV": 2.92, "least_direct_gap_with_spin_orbit_eV": 2.92}, "measured": ["Measured on Ba2CdTeO6 (I4/m): band gap 3.3 eV (powder, diffuse reflectance)."], "structure": {"cell": {"a": 5.926, "c": 14.474}, "sites": [["Ba", "6c", 0, 0, 0.25], ["Cd", "3a", 0, 0, 0], ["Te", "3b", 0, 0, 0.5], ["O", "18f", 0.0267, 0.493, 0.2437]], "relaxed_in": "r²SCAN", "starting_structure": "a calculated one, made by putting other elements into a structure from the Materials Project or the Crystallography Open Database and relaxing it with the learned potential PET-OMat"}, "ground_state": {"method": "r²SCAN", "program": "dft", "energy_above_hull_meV_per_atom": 0, "band_gap_eV": 1.93, "band_gap_with_spin_orbit_eV": 1.93, "magnetic_order": "none"}, "run_times": {"this_property": ["HSE06 single point with band energies (10 atoms, 4×4×4 k-mesh, bands at 1 k-point): 12 s on 16 vCPUs (AMD EPYC).", "HSE06 single point (10 atoms, 3×3×3 k-mesh): 5 s on 16 vCPUs (AMD EPYC).", "HSE06+SOC single point (10 atoms, 3×3×3 k-mesh): 27 s on 16 vCPUs (AMD EPYC).", "Together these used 12 vCPU-minutes."]}}